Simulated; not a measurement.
{"formula": "HgZn3S4", "space_group": "P-43m", "property": "lattice thermal conductivity", "of": {"temperature_K": 600}, "method": {"name": "the phonons' Boltzmann equation with three-phonon, four-phonon and isotope scattering, and wave-like tunnelling between branches, on forces from r²SCAN", "program": "The DFT code, phono3py 4.13 and FourPhonon 1.3, with our own scripts for the force constants", "known_error": "In our tests near 300 K, some in PBEsol, crystals that were too anharmonic for this method or had imaginary modes came out at 0.3 to 4 times the measured value."}, "notes": ["Hg and Zn are ordered here on sites with like surroundings, over which a real sample may mix them at random. The conductivity is the ordered model's. Scattering by disorder is left out, so the disordered alloy's may be several times lower, above all where it mixes unlike masses.", "Wavevectors q are in the reciprocal axes of the conventional cell.", "The values leave out spin–orbit coupling.", "The remaining notes are on the crystal's structure and ground state.", "The gap in r²SCAN is typically 20 to 30% too narrow, by our tests."], "caution": "Some of these results are doubtful; see the notes after them.", "structure": {"cell": {"a": 5.52}, "sites": [["Hg", "1a", 0, 0, 0], ["Zn", "3c", 0, 0.5, 0.5], ["S", "4e", 0.2644, 0.2644, 0.2644]], "relaxed_in": "r²SCAN", "starting_structure": "a calculated one from the Alexandria database"}, "values": {"conductivity_W_per_m_K": null}, "ground_state": {"method": "r²SCAN", "program": "dft", "energy_above_hull_meV_per_atom": 25, "magnetic_order": "none"}, "notes_on_the_results": {"notes": ["The conductivity isn't settled, since in displacements as large as thermal motion's at 600 K the cubic forces are 30.7% of the harmonic ones, and we trust force constants of the lattice at rest only up to 30%. Its phonons' widths are on average 4.6% of their frequencies. The fitted force constants give no imaginary phonon.", "The solution itself came to 1.74 W/(m K), as a mean over directions. That and the figures below may be far off, and count as no values. In our tests, crystals that were too anharmonic mostly came out at 0.4 to 0.9 times their measured conductivities, but CuI at 4 times. The force constants were fitted to the forces in 78 randomly displaced supercells, with Born charges found by perturbation theory with r²SCAN.", "The heat capacity is 1.92 MJ/(m³ K). In displacements as large as classical thermal motion's, the cubic forces are 31% of the harmonic ones. The strongest bonds set that figure, which says little of a loosely held atom. Over all the modes, most of which carry little heat, the phonons' widths are on average 4.6% of their frequencies. Four-phonon collisions make 38% of the scattering of those that carry the heat.", "Half of the heat is carried by phonons below 72 cm⁻¹, and nine tenths below 136, in a spectrum that reaches 328 and whose widest gap runs from 194 to 246. Half is carried by free paths of over 7.2 nm, in modes that hold 2.9% of the heat capacity. Half is carried by phonons that are faster than 1.9 km/s, and half by those that live longer than 4.1 ps. These medians follow whichever modes still carry the heat, so more scattering can raise them.", "By frequency, in steps of 20 cm⁻¹ from zero, the shares of the heat are 13, 23, 4, 21, 15, 7, 7 and 6%, with 4% above 160. By branch, counted from the lowest at each wavevector, the first 6 carry 16, 12, 10, 5, 12 and 12%, and the other 18 together 33%.", "These are the 8 modes with the largest shares of the heat on this mesh of 1,331 wavevectors, each with its number of equivalent wavevectors, its frequency, speed and lifetime, and their joint share: branch 3 at q = (1/11, 0, 0), ×6, 23 cm⁻¹, 4.0 km/s, 28 ps, 5.7%; branch 1 at q = (1/11, 0, 0), ×6, 14 cm⁻¹, 2.3 km/s, 50 ps, 3.5%; branch 2 at q = (1/11, 0, 0), ×6, 14 cm⁻¹, 2.3 km/s, 50 ps, 3.5%; branch 1 at q = (1/11, 1/11, 0), ×12, 13 cm⁻¹, 1.7 km/s, 51 ps, 3.2%; branch 1 at q = (2/11, 1/11, 0), ×24, 23 cm⁻¹, 1.9 km/s, 24 ps, 3.2%; branch 2 at q = (1/11, 1/11, 0), ×12, 22 cm⁻¹, 2.4 km/s, 21 ps, 2.7%; branch 3 at q = (1/11, 1/11, 0), ×12, 33 cm⁻¹, 3.3 km/s, 7.7 ps, 1.9%; branch 6 at q = (2/11, 1/11, 0), ×24, 69 cm⁻¹, 3.4 km/s, 4.1 ps, 1.5%. The modes nearest Γ also stand for the longer waves that the mesh misses, so their shares, and those of the lowest frequencies, depend on the mesh. The four-phonon rates are sampled at random, so the lifetime and share of a mode that is scattered mostly that way can be far off.", "It would be 79% higher without four-phonon scattering, 1% higher with one isotope of each element, and the same by relaxation times, which treat every collision as resisting the flow. The rise without four-phonon scattering is more than those collisions' share suggests, partly since it rests on modes with little other scattering, which are sampled coarsely. Tunnelling between modes gives 11% of it, or 0.19 W/(m K), which is left out of the shares of the heat above. Our own correction for the longest sound waves, which phono3py's mesh samples poorly, gives 8% of the conductivity. In grains of 100 nm, whose walls scatter every phonon, it is 1.46 W/(m K), or 84% as much. Of the heat in those grains, tunnelling aside, half is carried below 77 cm⁻¹ and nine tenths below 143, and the lowest three branches carry 29%. Tunnelling isn't calculated again for the mean values without four-phonon scattering, with one isotope of each element and in grains, but is held at 0.19 W/(m K).", "By the fitted force constants, the lowest optical mode at Γ is 49 cm⁻¹, with 50% of its kinetic energy on Hg, 36% on Zn and 15% on S; and the lowest mode of the waves that double the cell, at R, is 36 cm⁻¹, with 84% of its kinetic energy on Hg. Under 40 cm⁻¹ the fit can be off by tens of cm⁻¹, and can hide a weak instability.", "At 600 K its phonons are strongly damped. Heat then also shifts their frequencies, which is left out, and can change the value by a third or more.", "A separate calculation of its harmonic spectrum, by frozen waves, found no imaginary mode at its own wavevectors."]}, "run_times": {"this_property": ["Drawing of randomly displaced supercells: 1 s on 4 vCPUs (Intel Xeon).", "r²SCAN single point, 48 runs: from 8 s (24 atoms, 3×3×3 k-mesh) to 17 s (40 atoms, 9 k-points) on 16 vCPUs, summing to 9.4 min.", "r²SCAN single point, 34 runs: from 12 s (24 atoms, 9 k-points) to 25 s (32 atoms, 12 k-points) on 4 vCPUs (AMD EPYC), summing to 12 min.", "r²SCAN DFPT permittivity and Born charges with their ground state (8 atoms, 5×5×5 k-mesh, further k-points of its own for the field's response): 40 s on 4 vCPUs (AMD EPYC).", "phono3py and FourPhonon, phonon Boltzmann transport with three-phonon scattering and randomly sampled four-phonon processes, after a fit of force constants to given forces (8 atoms, 1,331 three-phonon q-points): 61 s on 16 vCPUs (AMD EPYC).", "Together these used 3.6 vCPU-hours."]}}